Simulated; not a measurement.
{"formula": "CuMg30ZnO32", "space_group": "Pmmm", "property": "relaxed structure and formation energy", "method": {"name": "r²SCAN+U (U = 3 eV on Cu)", "program": "dft", "known_error": "On oxides, oxysalts and halides of mono- and divalent Cu in our tests, each left out of the fit of its elements' energies, it missed measured formation enthalpies by 0.02 eV per atom on average. Its competing phases and elements may have used any of our builds. Put on one zero, their energies agreed within 0.13 meV per atom in nine of ten, but about one magnetic run in fifty ended in another state."}, "notes": ["A learned potential took the relaxation's first steps, and DFT finished it. No distortion of lower symmetry was looked for, except any that an order of spins or orbitals brings, so the crystal may be unstable against one.", "The hull is built from a list of measured and predicted phases of these elements, in the same method. Most of those were relaxed by a learned potential and then loosely by DFT, which in a few left the potential's cell as it was.", "The energies of the metals with a U, and of O₂, F₂ and Cl₂, each have a shift that is fitted to measured formation enthalpies.", "A label such as Mg1 counts that element's sites, in the structure's order.", "In our tests on ten oxides and oxychlorides of divalent Cu, the gap in r²SCAN with a U missed measured ones by 0.4 eV on average, and was from 1.0 too narrow to 0.4 too wide.", "r²SCAN+U can choose the wrong magnetic order, or give one to a crystal that really has none.", "With a U, an order of the d orbitals can distort a crystal far more than it really does."], "caution": "Some of these results are doubtful; see the notes after them.", "structure": {"cell": {"a": 8.38, "b": 8.432, "c": 8.433}, "sites": [["Cu", "1a", 0, 0, 0], ["Mg", "1b", 0.5, 0, 0], ["Mg", "1c", 0, 0, 0.5], ["Mg", "1e", 0, 0.5, 0], ["Mg", "1f", 0.5, 0.5, 0], ["Mg", "1g", 0, 0.5, 0.5], ["Mg", "1h", 0.5, 0.5, 0.5], ["Mg", "4u", 0, 0.2495, 0.2496], ["Mg", "4v", 0.5, 0.2497, 0.2498], ["Mg", "4w", 0.2484, 0, 0.2508], ["Mg", "4x", 0.2498, 0.5, 0.2501], ["Mg", "4y", 0.2482, 0.2508, 0], ["Mg", "4z", 0.2499, 0.2501, 0.5], ["Zn", "1d", 0.5, 0, 0.5], ["O", "2i", 0.2425, 0, 0], ["O", "2j", 0.249, 0, 0.5], ["O", "2k", 0.2512, 0.5, 0], ["O", "2l", 0.2503, 0.5, 0.5], ["O", "2m", 0, 0.257, 0], ["O", "2n", 0, 0.2507, 0.5], ["O", "2o", 0.5, 0.2482, 0], ["O", "2p", 0.5, 0.2526, 0.5], ["O", "2q", 0, 0, 0.2568], ["O", "2r", 0, 0.5, 0.2507], ["O", "2s", 0.5, 0, 0.2446], ["O", "2t", 0.5, 0.5, 0.2496], ["O", "8A", 0.2502, 0.2494, 0.2498]], "relaxed_in": "r²SCAN+U (U = 3 eV on Cu)", "before_relaxation": {"source": "a calculated one from the Materials Project", "space_group": "P4/mmm", "cell": {"a": 8.517, "c": 8.521}, "sites": [["Cu", "1a", 0, 0, 0], ["Mg", "1b", 0, 0, 0.5], ["Mg", "1d", 0.5, 0.5, 0.5], ["Mg", "2e", 0, 0.5, 0.5], ["Mg", "2f", 0, 0.5, 0], ["Mg", "4j", 0.2495, 0.2495, 0], ["Mg", "4k", 0.25, 0.25, 0.5], ["Mg", "8s", 0.2497, 0, 0.2493], ["Mg", "8t", 0.25, 0.5, 0.2499], ["Zn", "1c", 0.5, 0.5, 0], ["O", "2g", 0, 0, 0.2525], ["O", "2h", 0.5, 0.5, 0.2535], ["O", "4i", 0, 0.5, 0.2502], ["O", "4l", 0.2537, 0, 0], ["O", "4m", 0.2499, 0, 0.5], ["O", "4n", 0.2467, 0.5, 0], ["O", "4o", 0.2499, 0.5, 0.5], ["O", "8r", 0.25, 0.25, 0.2497]]}}, "values": {"formation_energy_eV_per_atom": -2.926, "energy_above_hull_meV_per_atom": 9, "band_gap_eV": 1.81, "density_g_per_cm3": 3.82, "volume_Å3_per_atom": 9.31, "magnetic_order": "ferromagnetic", "kind_of_order_is_decided_in_this_method": false, "net_moment_μB_per_formula_unit": 1.0, "dimensions_of_bonding": 3, "is_polar": false, "nearest_neighbours_Å": {"Cu–O": 2.03, "Mg–O": 2.05, "Zn–O": 2.1}, "neighbours": {"Cu": "6 O (2 at 2.03 and 4 at 2.17 Å) [CuO₆ octahedron]", "Mg1, Mg2, Mg3, Mg4, Mg5, Mg6, Mg7, Mg8, Mg9, Mg10, Mg11 and Mg12": "6 O at 2.05 to 2.16 Å [MgO₆ octahedron]", "Zn": "6 O (2 at 2.10, 2 at 2.13 and 2 at 2.15 Å) [ZnO₆ octahedron]", "O1": "1 Cu at 2.03 Å and 5 Mg (4 at 2.12 and 1 at 2.16 Å)", "O2, O8 and O11": "5 Mg at 2.06 to 2.11 Å and 1 Zn at 2.10 to 2.15 Å", "O3, O4, O6, O7, O10, O12 and O13": "6 Mg at 2.08 to 2.12 Å", "O5 and O9": "5 Mg at 2.05 to 2.11 Å and 1 Cu at 2.17 Å"}, "shortest_distances_of_other_pairs_Å": {"Mg–Mg": 2.96, "Cu–Mg": 2.97, "Mg–Zn": 2.97}, "lowest_mixture_of_other_formulas": [{"formula": "MgO", "space_group": "Fm-3m", "share_of_atoms": 0.938, "formation_energy_eV_per_atom": -3.047, "structure_is_from": "the Materials Project"}, {"formula": "CuO", "space_group": "C2/c", "share_of_atoms": 0.031, "formation_energy_eV_per_atom": -0.813, "structure_is_from": "the Materials Project"}, {"formula": "ZnO", "space_group": "P6_3mc", "share_of_atoms": 0.031, "formation_energy_eV_per_atom": -1.71, "structure_is_from": "the Materials Project"}], "energy_above_that_mixture_meV_per_atom": 9}, "notes_on_the_results": {"notes": ["The crystal's relaxation began in space group P4/mmm with 64 atoms in the primitive cell, and didn't keep that symmetry.", "Through its 6 O, Cu shares edges with 12 Mg, and corners with 6 Mg. Through its 6 O, each Mg shares edges with 0 to 1 Cu, 10 to 12 Mg and 0 to 1 Zn, and corners with 0 to 2 Cu, 2 to 6 Mg (Mg–O–Mg 177 to 180°) and 0 to 2 Zn. Through its 6 O, Zn shares edges with 12 Mg, and corners with 6 Mg.", "The formation energy is relative to Cu's fitted energy, hcp Mg, hcp Zn and O₂'s fitted energy.", "Another structure of this formula, one from the Materials Project in space group P4/mmm, lies 1 meV per atom below the crystal, which counts as a tie, and has nearly the same volume.", "The magnetic order is undecided, since the lowest states are too close to rank with confidence. The spins lie 8.4 Å or more apart and hardly couple, so they would be paramagnetic at all but the lowest temperatures.", "Occupations of the d shells' natural orbitals, out of 1 for each spin, with U = 3 eV on Cu: Cu, majority 1.00 × 4, 0.99 and minority 1.00 × 4, 0.31.", "The electrons with a U may settle in several states, and this is the lowest that a search found in this cell. The orbitals with a U have less symmetry than the starting structure, and the atoms were free to follow.", "Whether the band gap is direct is left open, since the calculated cell is nearly 32 copies of a smaller one, whose bands it folds together."]}, "run_times": {"relaxation_and_ground_state": ["The learned potential PET-MAD, first guess at the structure, which DFT may not use (64 atoms): 14 s on 4 vCPUs (Intel Xeon).", "r²SCAN+U single point, 16 runs: from 11 s (64 atoms, 3×3×3 k-mesh, spin-polarised, light settings) to 3.3 min (128 atoms, 48 k-points, spin-polarised) on 16 vCPUs, summing to 10 min.", "r²SCAN+U search for the lowest filling of the orbitals (64 atoms, 4 k-points, spin-polarised, light settings): 5.0 min on 16 vCPUs (Intel Xeon).", "r²SCAN+U search for the lowest filling of the orbitals, 2 runs (64 atoms, 4 k-points, spin-polarised, light settings): 85 to 93 s each on 4 vCPUs (Intel Xeon).", "r²SCAN+U relaxation, 4 runs (64 atoms, spin-polarised): from 46 s (3×3×3 k-mesh, 3 steps) to 98 s (3×3×3 k-mesh, 6 steps) on 16 vCPUs (Intel Xeon), summing to 4.8 min.", "r²SCAN+U single point with band energies, 3 runs (64 atoms, 96 k-points, spin-polarised): from 33 s (bands at 10 k-points) to 3.2 min (bands at 26 k-points) on 16 vCPUs, summing to 5.6 min.", "Together these used 7.1 vCPU-hours."]}}